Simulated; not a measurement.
{"series": "GaN with n Lu on cation sites, in a cell of 48 formula units, as a film at +2% strain", "what_changes": "the number n", "about": "These values are gathered from the members' own records, and the series may have further members that aren't given here. A pair of members is compared in the methods that have both. The methods disagree on it if two put it in opposite orders, each by more than any stated margin, and it's otherwise too close to tell if one is within that margin. Signs are counted likewise. A percentage is null where the mean size is within the margin. Agreement between methods doesn't show that they're right.", "quantities": [{"quantity": "the wurtzite phase's gap, in eV", "methods_and_checks": ["DFT, from structures that the learned potential PET-MAD proposed. Each semilocal functional has its own relaxations, and any other method is a single point on those of r²SCAN+rVV10. A film is a bulk cell, strained from its own composition's stress-free wurtzite phase. The gap counts a defect's level. The nearest checks against measurements follow. The HSE06 gap, against AlScN, AlBN, AlYN and ZnMgO films: 12% off on 13 values (mark 10%); the changes are 39% off; 7 of 8 go the right way. This missed our marks."], "members": [{"member": "n = 0 (Ga48N48)", "r²SCAN+rVV10": 2.12, "r²SCAN": 2.11, "PBEsol": 1.66, "LDA": 1.9, "HSE06": 3.0, "G₀W₀@r²SCAN": 3.29}, {"member": "n = 4 (Ga44Lu4N48)", "r²SCAN+rVV10": 2.1, "r²SCAN": 2.1, "PBEsol": 1.66, "LDA": 1.89, "HSE06": 2.96}, {"member": "n = 8 (Ga40Lu8N48)", "r²SCAN+rVV10": 2.1, "r²SCAN": 2.1, "PBEsol": 1.67, "LDA": 1.89, "HSE06": 2.94}, {"member": "n = 16 (Ga32Lu16N48)", "r²SCAN+rVV10": 2.11, "r²SCAN": 2.12, "PBEsol": 1.7, "LDA": 1.89, "HSE06": 2.91}], "agreement": {"margin": 0.03, "all methods": {"on_each_member's_sign": {"agree": 4, "disagree": 0}, "on_each_pair's_order": {"agree": 0, "disagree": 2, "too_close_to_tell": 4}}, "r²SCAN against r²SCAN+rVV10": {"on_each_member's_sign": {"agree": 4, "disagree": 0}, "on_each_pair's_order": {"agree": 0, "disagree": 0, "too_close_to_tell": 6}, "mean_difference": 0.0, "mean_absolute_difference_as_percent_of_the_mean_size": 0.2, "mean_absolute_difference_in_changes_between_members_as_percent_of_their_mean_size": null}, "PBEsol against r²SCAN+rVV10": {"on_each_member's_sign": {"agree": 4, "disagree": 0}, "on_each_pair's_order": {"agree": 0, "disagree": 0, "too_close_to_tell": 6}, "mean_difference": -0.435, "mean_absolute_difference_as_percent_of_the_mean_size": 20.6, "mean_absolute_difference_in_changes_between_members_as_percent_of_their_mean_size": null}, "LDA against r²SCAN+rVV10": {"on_each_member's_sign": {"agree": 4, "disagree": 0}, "on_each_pair's_order": {"agree": 0, "disagree": 0, "too_close_to_tell": 6}, "mean_difference": -0.215, "mean_absolute_difference_as_percent_of_the_mean_size": 10.2, "mean_absolute_difference_in_changes_between_members_as_percent_of_their_mean_size": null}, "HSE06 against r²SCAN+rVV10": {"on_each_member's_sign": {"agree": 4, "disagree": 0}, "on_each_pair's_order": {"agree": 0, "disagree": 0, "too_close_to_tell": 6}, "mean_difference": 0.845, "mean_absolute_difference_as_percent_of_the_mean_size": 40.1, "mean_absolute_difference_in_changes_between_members_as_percent_of_their_mean_size": null}}}, {"quantity": "the barrier to uniform reversal by the layered hexagonal structure, in meV per formula unit", "methods_and_checks": ["DFT, from structures that the learned potential PET-MAD proposed. Each semilocal functional has its own relaxations, and any other method is a single point on those of r²SCAN+rVV10. A film is a bulk cell, strained from its own composition's stress-free wurtzite phase. A barrier is its top over the starting state, so it leaves out the larger climb from any lower structure on the way. Barriers have no measured values. The nearest checks against measurements follow, for r²SCAN+rVV10. The steepest slope of a uniform reversal's energy against its polarisation, in stress-free cells, against alloy films' coercive fields: 4.0 times as large on 9 values (mark 50%). This missed our marks. In clamped AlScN it's 6 times. Films switch by nuclei and moving walls. That slope's relative changes, against those of coercive fields: the changes are 39% off; 12 of 14 go the right way. This met our marks."], "members": [{"member": "n = 0 (Ga48N48)", "r²SCAN+rVV10": 486.6, "r²SCAN": 486.4, "PBEsol": 464.2, "LDA": 485.2, "HSE06": 491.6, "RPA@r²SCAN": 494.3}, {"member": "n = 4 (Ga44Lu4N48)", "r²SCAN+rVV10": 418.3, "r²SCAN": 419.6, "PBEsol": 396.9, "LDA": 414.3, "HSE06": 427.8}, {"member": "n = 8 (Ga40Lu8N48)", "r²SCAN+rVV10": 359.1, "r²SCAN": 362.1, "PBEsol": 338.2, "LDA": 352.1, "HSE06": 373.3}, {"member": "n = 16 (Ga32Lu16N48)", "r²SCAN+rVV10": 249.7, "r²SCAN": 255.6, "PBEsol": 232.5, "LDA": 240.2, "HSE06": 270.6}], "agreement": {"margin": 2.0, "all methods": {"on_each_member's_sign": {"agree": 4, "disagree": 0}, "on_each_pair's_order": {"agree": 6, "disagree": 0}}, "r²SCAN against r²SCAN+rVV10": {"on_each_member's_sign": {"agree": 4, "disagree": 0}, "on_each_pair's_order": {"agree": 6, "disagree": 0}, "mean_difference": 2.5, "mean_absolute_difference_as_percent_of_the_mean_size": 0.7, "mean_absolute_difference_in_changes_between_members_as_percent_of_their_mean_size": 2.6}, "PBEsol against r²SCAN+rVV10": {"on_each_member's_sign": {"agree": 4, "disagree": 0}, "on_each_pair's_order": {"agree": 6, "disagree": 0}, "mean_difference": -20.5, "mean_absolute_difference_as_percent_of_the_mean_size": 5.4, "mean_absolute_difference_in_changes_between_members_as_percent_of_their_mean_size": 2.1}, "LDA against r²SCAN+rVV10": {"on_each_member's_sign": {"agree": 4, "disagree": 0}, "on_each_pair's_order": {"agree": 6, "disagree": 0}, "mean_difference": -5.48, "mean_absolute_difference_as_percent_of_the_mean_size": 1.4, "mean_absolute_difference_in_changes_between_members_as_percent_of_their_mean_size": 3.5}, "HSE06 against r²SCAN+rVV10": {"on_each_member's_sign": {"agree": 4, "disagree": 0}, "on_each_pair's_order": {"agree": 6, "disagree": 0}, "mean_difference": 12.4, "mean_absolute_difference_as_percent_of_the_mean_size": 3.3, "mean_absolute_difference_in_changes_between_members_as_percent_of_their_mean_size": 6.8}}}, {"quantity": "the barrier on the lowest free path found, in meV per formula unit", "methods_and_checks": ["DFT, from structures that the learned potential PET-MAD proposed. Each semilocal functional has its own relaxations, and any other method is a single point on those of r²SCAN+rVV10. A film is a bulk cell, strained from its own composition's stress-free wurtzite phase. A barrier is its top over the starting state, so it leaves out the larger climb from any lower structure on the way. On a free path the rows of atoms needn't reverse in step, so its barrier depends on the cell's size. The main method is r²SCAN+rVV10. The other methods have only the saddle that is highest in the main one. Barriers have no measured values. The nearest checks against measurements follow, for r²SCAN+rVV10. The steepest slope of a uniform reversal's energy against its polarisation, in stress-free cells, against alloy films' coercive fields: 4.0 times as large on 9 values (mark 50%). This missed our marks. In clamped AlScN it's 6 times. Films switch by nuclei and moving walls. That slope's relative changes, against those of coercive fields: the changes are 39% off; 12 of 14 go the right way. This met our marks."], "members": [{"member": "n = 0 (Ga48N48)", "r²SCAN+rVV10": 114.9, "r²SCAN": 109.5, "PBEsol": 107.8, "LDA": 115.0, "HSE06": 108.0}, {"member": "n = 4 (Ga44Lu4N48)", "r²SCAN+rVV10": 98.0, "r²SCAN": 93.1, "PBEsol": 92.0, "LDA": 98.1, "HSE06": 91.1}, {"member": "n = 8 (Ga40Lu8N48)", "r²SCAN+rVV10": 87.0, "r²SCAN": 83.0, "PBEsol": 81.5, "LDA": 86.7, "HSE06": 81.8}, {"member": "n = 16 (Ga32Lu16N48)", "r²SCAN+rVV10": 67.0, "r²SCAN": 63.0, "PBEsol": 63.0, "LDA": 67.7, "HSE06": 59.6}], "agreement": {"margin": 2.0, "all methods": {"on_each_member's_sign": {"agree": 4, "disagree": 0}, "on_each_pair's_order": {"agree": 6, "disagree": 0}}, "r²SCAN against r²SCAN+rVV10": {"on_each_member's_sign": {"agree": 4, "disagree": 0}, "on_each_pair's_order": {"agree": 6, "disagree": 0}, "mean_difference": -4.58, "mean_absolute_difference_as_percent_of_the_mean_size": 5.0, "mean_absolute_difference_in_changes_between_members_as_percent_of_their_mean_size": 3.3}, "PBEsol against r²SCAN+rVV10": {"on_each_member's_sign": {"agree": 4, "disagree": 0}, "on_each_pair's_order": {"agree": 6, "disagree": 0}, "mean_difference": -5.65, "mean_absolute_difference_as_percent_of_the_mean_size": 6.2, "mean_absolute_difference_in_changes_between_members_as_percent_of_their_mean_size": 6.3}, "LDA against r²SCAN+rVV10": {"on_each_member's_sign": {"agree": 4, "disagree": 0}, "on_each_pair's_order": {"agree": 6, "disagree": 0}, "mean_difference": 0.15, "mean_absolute_difference_as_percent_of_the_mean_size": 0.3, "mean_absolute_difference_in_changes_between_members_as_percent_of_their_mean_size": 1.9}, "HSE06 against r²SCAN+rVV10": {"on_each_member's_sign": {"agree": 4, "disagree": 0}, "on_each_pair's_order": {"agree": 6, "disagree": 0}, "mean_difference": -6.6, "mean_absolute_difference_as_percent_of_the_mean_size": 7.2, "mean_absolute_difference_in_changes_between_members_as_percent_of_their_mean_size": 4.3}}}, {"quantity": "the polarisation that reverses by the layered hexagonal structure, in μC/cm²", "methods_and_checks": ["DFT, from structures that the learned potential PET-MAD proposed. Each semilocal functional has its own relaxations, and any other method is a single point on those of r²SCAN+rVV10. A film is a bulk cell, strained from its own composition's stress-free wurtzite phase. The nearest checks against measurements follow, for r²SCAN+rVV10. The polarisation, against the remanent one of AlScN, AlBN, AlYN, AlGdN, GaScN and ZnMgO films: 7% off on 15 values (mark 10%); the changes are 37% off; 6 of 6 go the right way. This met our marks."], "members": [{"member": "n = 0 (Ga48N48)", "r²SCAN+rVV10": 126.8, "r²SCAN": 126.2, "PBEsol": 126.3, "LDA": 128.9}, {"member": "n = 4 (Ga44Lu4N48)", "r²SCAN+rVV10": 120.6, "r²SCAN": 120.3, "PBEsol": 120.5, "LDA": 122.8}, {"member": "n = 8 (Ga40Lu8N48)", "r²SCAN+rVV10": 114.3, "r²SCAN": 114.2, "PBEsol": 114.3, "LDA": 116.4}, {"member": "n = 16 (Ga32Lu16N48)", "r²SCAN+rVV10": 100.5, "r²SCAN": 100.9, "PBEsol": 100.8, "LDA": 102.3}], "agreement": {"margin": 0.3, "all methods": {"on_each_member's_sign": {"agree": 4, "disagree": 0}, "on_each_pair's_order": {"agree": 6, "disagree": 0}}, "r²SCAN against r²SCAN+rVV10": {"on_each_member's_sign": {"agree": 4, "disagree": 0}, "on_each_pair's_order": {"agree": 6, "disagree": 0}, "mean_difference": -0.15, "mean_absolute_difference_as_percent_of_the_mean_size": 0.3, "mean_absolute_difference_in_changes_between_members_as_percent_of_their_mean_size": 3.8}, "PBEsol against r²SCAN+rVV10": {"on_each_member's_sign": {"agree": 4, "disagree": 0}, "on_each_pair's_order": {"agree": 6, "disagree": 0}, "mean_difference": -0.075, "mean_absolute_difference_as_percent_of_the_mean_size": 0.2, "mean_absolute_difference_in_changes_between_members_as_percent_of_their_mean_size": 2.9}, "LDA against r²SCAN+rVV10": {"on_each_member's_sign": {"agree": 4, "disagree": 0}, "on_each_pair's_order": {"agree": 6, "disagree": 0}, "mean_difference": 2.05, "mean_absolute_difference_as_percent_of_the_mean_size": 1.8, "mean_absolute_difference_in_changes_between_members_as_percent_of_their_mean_size": 1.4}}}]}